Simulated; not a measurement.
{"material": "amorphous Sb₄₃Ge₂₂Te₃₅", "family": "selector and phase-change alloys", "design": {"base": "Sb", "second": "Ge", "second_percent": 22, "third": "Te", "third_percent": 35, "fourth": null, "fourth_percent": 0}, "nominal_atomic_percent": {"Ge": 22.0, "Sb": 43.0, "Te": 35.0}, "method": "One cell of this glass, which learned potentials quenched from the melt and DFT then relaxed. One cell's values scatter about the glass's. The melts were cooled under a load, which was chosen to bring six trial glasses near their measured densities. So fast a quench leaves more disorder than a real glass has, and the composition may really crystallise or unmix. The cells were relaxed in r²SCAN+rVV10 at one k-point, without spin, first by VASP and then more tightly by our DFT code, which moved this cell's atoms by up to 0.10 Å. The density, the neighbours, the spectrum and HSE06's levels are our DFT code's, of the cells as it left them. The moduli, the formation energy and any dielectric constant are VASP's, of the cells as VASP had left them. A cell counts as relaxed if no force is over 0.15 eV/Å. A learned potential proposes how the ions follow a strain or a field, and directions in which it slides are pinned. That can leave one cell's modulus a fifth too high. The moduli are Voigt's averages, an upper bound. Neighbours are counted within 0.4 Å of the sum of their covalent radii but not across four-membered rings, and their means are over the atoms. The mean bond length averages each kind of bond's median. The formation energy is from the elements' crystals and molecules, whose runs had their own cutoff and k-meshes, with no correction. The electrons' responses are plain r²SCAN's. The spectrum is our DFT code's, of independent electrons on a 2×2×2 mesh, with the empty bands raised by HSE06's shift. Tauc's line is fitted where α is 100,000 to 400,000 per cm. The index is at 1550 nm, from that spectrum alone. The index leaves out the defects' absorption, below the Tauc gap or under 0.25 eV in r²SCAN. A nearly gapless cell's index can be a fifth from the others'. In plain r²SCAN this cell's gap is 0.30 eV at Γ, but it has none on the spectrum's mesh, so a gap at Γ overstates its band gap.", "check_against_measurements": {"summary": "Against measurements on chalcogenide films and glasses, this method's mean error, and its root-mean-square error in a change, were: density 3% low and 4% (32 cases, and 1 with no value); Young's modulus 14% low and 20% (32 cases); index 7% high and 11% (18 cases); dielectric constant κ 4% high and 24% (8 cases, and 2 with no value); Tauc gap 22% low and 29% (27 cases). Over amorphous materials of all sorts, they were 1% high and 2% for 50 bond lengths, and 1% high and 13% for 53 coordination numbers. Between like materials the Tauc gap did no better than predicting no change. There were too few cases to judge dielectric constant κ. No formation energy or thermal conductivity was compared. The check didn't have our DFT code's relaxation, spectra and levels, so the errors with those are untested.", "properties": {"density": {"bar": "met", "least_change_taken_as_resolved": "10%"}, "Young's modulus": {"bar": "missed, with an error in a change of 20%, against a bar of 13% and 44% for predicting no change", "least_change_taken_as_resolved": "22%"}, "refractive index": {"bar": "missed, with an error in a change of 11%, against a bar of 3.5% and 22% for predicting no change", "least_change_taken_as_resolved": "13%"}, "mean bond length": {"bar": "missed, with an error in a change of 2.7% among films, against a bar of 2% and 22% for predicting no change", "least_change_taken_as_resolved": "4%"}, "mean coordination number": {"bar": "missed, with an error in a change of 13% (15% among films), against a bar of 10% and 69% for predicting no change", "least_change_taken_as_resolved": "17%"}}, "failed": {"Tauc gap, between like materials": "an error in a change of 29%, against a bar of 9% and 24% for predicting no change"}}, "atoms_in_the_cell": {"Ge": 22, "Sb": 42, "Te": 34}, "density_g_per_cm3": 5.851, "youngs_modulus_gpa": null, "mean_coordination": 3.02, "mean_bond_length_angstrom": 2.779, "formation_energy_ev_per_atom": 0.082, "refractive_index": 5.235, "tauc_gap_ev": 0.338, "bulk_modulus_gpa": null, "shear_modulus_gpa": null, "hse06_gap_between_levels_at_gamma_ev": 0.449, "failures": ["It gave no response to a field. As VASP had left it, its gap in r²SCAN is under 0.25 eV, which is too narrow for a finite field."], "structure_from_the_learned_potential": {"cubic_cell_side_angstrom": 14.544, "positions_angstrom": {"Ge": [[9.772, 1.282, 14.435], [14.484, 12.791, 8.541], [9.22, 13.509, 9.029], [0.253, 4.895, 6.704], [9.785, 4.759, 4.733], [9.063, 6.383, 8.383], [10.355, 13.88, 1.391], [13.205, 13.795, 4.888], [4.736, 11.205, 4.309], [1.015, 11.08, 7.148], [12.515, 4.219, 8.062], [4.074, 6.403, 1.45], [7.983, 13.292, 1.93], [4.273, 6.75, 13.529], [10.704, 2.51, 9.208], [1.959, 5.819, 4.979], [14.3, 14.281, 13.215], [11.835, 5.048, 1.363], [3.613, 3.1, 12.661], [11.466, 2.581, 13.167], [11.566, 11.797, 0.815], [13.29, 5.51, 10.087]], "Sb": [[0.49, 13.9, 2.939], [13.314, 8.699, 0.946], [8.18, 2.438, 10.353], [5.87, 3.042, 14.074], [10.797, 0.134, 3.955], [6.44, 10.283, 8.465], [8.41, 13.018, 5.458], [2.456, 5.465, 11.945], [4.839, 3.937, 2.091], [4.021, 12.8, 2.101], [3.965, 14.069, 12.356], [1.561, 6.23, 2.337], [2.142, 3.585, 8.143], [5.294, 8.442, 2.648], [8.963, 8.345, 11.94], [13.734, 9.5, 11.086], [9.395, 5.611, 0.329], [12.901, 6.814, 3.053], [13.874, 9.262, 6.254], [11.085, 3.083, 3.059], [12.753, 11.941, 12.995], [10.487, 9.332, 0.642], [2.045, 3.516, 1.521], [1.437, 13.381, 10.707], [12.52, 6.281, 12.559], [6.096, 5.756, 6.261], [1.799, 10.707, 11.57], [4.922, 9.343, 13.185], [3.726, 12.864, 8.891], [10.243, 13.377, 11.515], [12.151, 11.311, 5.049], [10.587, 8.603, 3.454], [14.046, 0.495, 7.17], [1.232, 9.334, 4.024], [3.338, 6.05, 9.182], [13.525, 4.007, 14.11], [1.867, 1.936, 4.032], [2.117, 12.017, 4.944], [13.573, 11.256, 2.52], [8.089, 0.463, 12.541], [7.51, 0.699, 3.706], [8.592, 3.004, 1.56]], "Te": [[7.09, 8.957, 0.454], [4.385, 1.697, 10.577], [8.666, 11.096, 12.528], [0.537, 7.475, 13.501], [10.82, 0.427, 7.538], [12.462, 11.354, 9.234], [13.979, 3.174, 4.833], [2.303, 0.295, 6.607], [7.133, 0.446, 8.587], [0.351, 3.412, 10.495], [10.692, 8.087, 9.736], [8.565, 6.559, 3.16], [0.872, 11.899, 14.215], [7.839, 8.095, 6.638], [5.789, 12.057, 10.702], [7.926, 3.563, 6.065], [4.758, 0.799, 3.241], [7.986, 11.105, 3.417], [10.022, 4.5, 12.101], [13.342, 0.79, 1.087], [12.179, 1.179, 11.034], [3.695, 3.881, 5.386], [3.29, 7.975, 5.601], [6.049, 12.989, 0.153], [6.481, 5.475, 12.869], [9.139, 11.046, 8.111], [5.625, 12.719, 6.314], [2.923, 10.099, 8.667], [3.26, 9.818, 1.202], [2.355, 1.216, 14.002], [5.879, 4.73, 8.852], [6.471, 8.182, 10.601], [0.291, 7.456, 9.205], [11.176, 6.117, 6.592]]}}, "structure_relaxed_by_dft": {"cubic_cell_side_angstrom": 14.637, "positions_angstrom": {"Ge": [[9.905, 1.313, 14.424], [14.591, 13.036, 8.481], [9.28, 13.556, 9.057], [0.234, 4.938, 6.797], [9.88, 4.745, 4.814], [9.258, 6.387, 8.427], [10.3, 14.061, 1.397], [13.205, 14.122, 4.973], [4.705, 11.173, 4.003], [1.04, 11.288, 7.112], [12.614, 4.215, 8.083], [4.138, 6.282, 1.553], [7.944, 13.475, 1.967], [4.373, 6.742, 13.73], [10.712, 2.523, 9.265], [1.937, 5.81, 5.051], [14.353, 14.286, 13.339], [12.006, 5.082, 1.294], [3.744, 3.115, 12.644], [11.584, 2.608, 13.129], [11.593, 12.013, 0.874], [13.331, 5.524, 10.135]], "Sb": [[0.374, 14.074, 2.963], [13.724, 8.881, 1.045], [8.184, 2.338, 10.408], [5.983, 2.989, 14.083], [10.77, 0.314, 3.971], [6.534, 10.159, 8.682], [8.142, 13.174, 5.575], [2.573, 5.477, 12.079], [5.009, 3.771, 2.078], [3.958, 12.757, 1.864], [3.783, 14.209, 12.342], [1.588, 6.226, 2.386], [2.113, 3.688, 8.338], [5.284, 8.549, 2.715], [9.238, 8.419, 12.047], [13.817, 9.571, 11.111], [9.526, 5.602, 0.333], [13.059, 6.832, 3.006], [13.767, 9.59, 6.387], [11.151, 3.087, 3.062], [12.776, 12.044, 13.132], [10.845, 9.392, 0.737], [2.221, 3.566, 1.543], [1.377, 13.363, 10.759], [12.504, 6.27, 12.606], [6.22, 5.866, 6.372], [1.812, 10.679, 11.573], [5.103, 9.337, 13.348], [3.754, 13.007, 8.984], [10.38, 13.417, 11.535], [12.065, 11.656, 5.157], [10.724, 8.57, 3.517], [14.151, 0.747, 7.236], [1.041, 9.24, 4.181], [3.373, 6.154, 9.32], [13.648, 4.032, 14.093], [1.972, 2.067, 4.113], [2.089, 11.859, 4.742], [13.497, 11.595, 2.666], [8.216, 0.39, 12.567], [7.333, 0.736, 3.764], [8.718, 3.035, 1.47]], "Te": [[7.198, 9.127, 0.621], [4.375, 1.636, 10.552], [8.73, 11.14, 12.528], [0.325, 7.603, 13.413], [10.87, 0.42, 7.581], [12.609, 11.574, 9.267], [14.096, 3.233, 4.869], [2.248, 0.255, 6.619], [7.131, 0.315, 8.586], [0.382, 3.481, 10.63], [10.865, 8.124, 9.76], [8.722, 6.542, 3.17], [0.864, 11.955, 14.267], [7.998, 8.074, 6.643], [5.711, 11.989, 10.816], [7.979, 3.619, 6.174], [4.556, 0.386, 3.588], [8.122, 11.286, 3.422], [9.958, 4.411, 12.126], [13.481, 0.918, 1.068], [12.265, 1.161, 11.012], [3.736, 3.912, 5.395], [3.194, 8.008, 5.683], [6.129, 13.141, 0.102], [6.641, 5.533, 13.214], [9.174, 11.068, 8.199], [5.529, 12.344, 6.253], [2.904, 10.258, 8.696], [3.263, 9.746, 1.086], [2.278, 1.346, 13.952], [5.895, 4.805, 8.946], [6.756, 8.08, 10.75], [0.21, 7.543, 9.288], [11.331, 6.152, 6.585]]}}, "structure_as_vasp_had_left_it": {"cubic_cell_side_angstrom": 14.644, "positions_angstrom": {"Ge": [[9.931, 1.318, 14.426], [14.605, 12.991, 8.493], [9.282, 13.567, 9.044], [0.219, 4.941, 6.835], [9.876, 4.758, 4.811], [9.235, 6.406, 8.428], [10.321, 14.062, 1.384], [13.219, 14.088, 4.965], [4.728, 11.187, 4.021], [1.051, 11.255, 7.116], [12.602, 4.233, 8.101], [4.134, 6.301, 1.56], [7.958, 13.483, 1.947], [4.371, 6.742, 13.738], [10.718, 2.533, 9.263], [1.93, 5.822, 5.074], [14.363, 14.3, 13.338], [12.0, 5.089, 1.296], [3.748, 3.096, 12.708], [11.61, 2.616, 13.128], [11.617, 12.017, 0.851], [13.302, 5.555, 10.155]], "Sb": [[0.405, 14.097, 2.968], [13.679, 8.878, 1.015], [8.19, 2.362, 10.408], [5.998, 2.994, 14.158], [10.78, 0.297, 3.962], [6.523, 10.182, 8.644], [8.204, 13.15, 5.54], [2.564, 5.459, 12.106], [5.015, 3.804, 2.136], [3.961, 12.773, 1.878], [3.838, 14.183, 12.395], [1.574, 6.216, 2.393], [2.083, 3.644, 8.377], [5.295, 8.543, 2.718], [9.194, 8.435, 12.065], [13.814, 9.588, 11.123], [9.513, 5.61, 0.333], [13.052, 6.849, 3.011], [13.807, 9.539, 6.355], [11.187, 3.09, 3.082], [12.773, 12.057, 13.098], [10.797, 9.411, 0.724], [2.228, 3.539, 1.588], [1.385, 13.394, 10.76], [12.496, 6.305, 12.635], [6.204, 5.875, 6.353], [1.81, 10.702, 11.588], [5.071, 9.346, 13.324], [3.753, 13.025, 8.986], [10.375, 13.431, 11.532], [12.101, 11.603, 5.103], [10.7, 8.591, 3.516], [14.151, 0.683, 7.247], [1.078, 9.27, 4.135], [3.342, 6.128, 9.325], [13.669, 4.059, 14.099], [1.957, 2.052, 4.157], [2.111, 11.9, 4.769], [13.565, 11.584, 2.613], [8.217, 0.41, 12.575], [7.369, 0.734, 3.764], [8.736, 3.025, 1.48]], "Te": [[7.187, 9.108, 0.574], [4.43, 1.624, 10.619], [8.684, 11.175, 12.512], [0.357, 7.604, 13.414], [10.878, 0.43, 7.565], [12.6, 11.543, 9.248], [14.082, 3.243, 4.891], [2.271, 0.205, 6.641], [7.145, 0.342, 8.574], [0.339, 3.508, 10.693], [10.843, 8.139, 9.784], [8.698, 6.549, 3.155], [0.866, 11.963, 14.268], [7.992, 8.095, 6.622], [5.749, 12.017, 10.808], [7.97, 3.627, 6.173], [4.579, 0.428, 3.565], [8.108, 11.271, 3.381], [9.981, 4.423, 12.124], [13.499, 0.928, 1.075], [12.277, 1.158, 10.997], [3.706, 3.9, 5.496], [3.238, 8.019, 5.635], [6.125, 13.146, 0.085], [6.632, 5.515, 13.191], [9.177, 11.076, 8.177], [5.565, 12.386, 6.266], [2.929, 10.254, 8.711], [3.265, 9.77, 1.094], [2.307, 1.297, 14.01], [5.89, 4.816, 8.943], [6.716, 8.093, 10.745], [0.204, 7.549, 9.294], [11.325, 6.17, 6.598]]}}, "notes_on_the_results": {"why_null": "Values of youngs_modulus_gpa, bulk_modulus_gpa and shear_modulus_gpa that aren't known to be sound are left out."}, "run_times": ["melt and quench on a learned NEP in LAMMPS, and an anneal on PET-MAD-S 1.6, 6 runs (98 to 102 atoms): 697 to 1,164 s each on 4 vCPUs (AMD EPYC, Intel Xeon).", "r²SCAN+rVV10 relaxation in our DFT code, 6 runs (98 to 102 atoms): 64 to 154 s each on 8 vCPUs (AMD EPYC).", "r²SCAN optical spectrum and HSE06 levels in our DFT code, 6 runs (98 to 102 atoms): 111 to 191 s each on 16 vCPUs (AMD EPYC, Intel Xeon)."]}